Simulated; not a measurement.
{"formula": "Pd2GaAl8", "space_group": "C2/m", "property": "plasma frequency and Fermi velocity", "method": {"name": "r²SCAN", "program": "The DFT code and BoltzTraP2 26.3.1", "known_error": "In our tests on 28 metals, its plasma frequencies missed the measured ones by 13% in the median and were mostly too high, most of all in the magnets Fe and FeSn, at 1.7 and 2.6 times the measured."}, "notes": ["BoltzTraP2 interpolated the bands from 2477 irreducible k-points. The sums over the Fermi surface are at 300 K, without spin–orbit coupling. The plasma frequency is Drude's, unscreened. All electrons are taken to have one mean free path λ, which isn't calculated. Correlations that make electrons heavier are left out."], "values": {"plasma_frequency_eV": 4.67, "rms_fermi_velocity_1e5_m_per_s": 7.82, "resistivity_times_mean_free_path_1e-16_ohm_m2": 19.0, "lowest_plasma_frequency_eV": 4.13, "highest_plasma_frequency_eV": 5.37, "resistivity_times_mean_free_path_along_best_axis_1e-16_ohm_m2": 15.2, "resistivity_times_mean_free_path_along_worst_axis_1e-16_ohm_m2": 23.4}, "structure": {"cell": {"a": 6.972, "b": 14.459, "c": 4.746, "beta": 132.64}, "sites": [["Pd", "4g", 0, 0.3442, 0], ["Ga", "2a", 0, 0, 0], ["Al", "4h", 0, 0.1023, 0.5], ["Al", "4i", 0.4418, 0, 0.6904], ["Al", "8j", 0.25, 0.3149, 0.7526]], "relaxed_in": "r²SCAN", "starting_structure": "a calculated one from the Alexandria database"}, "ground_state": {"method": "r²SCAN", "program": "dft", "energy_above_hull_meV_per_atom": 77, "magnetic_order": "none"}, "notes_on_the_results": {"notes": ["The plasma frequency is 5.37 eV at 11° from the normal to the bc plane, 4.43 at 11° from c and 4.13 along b, with a root mean square of 4.67. On their own k-mesh, these sums have 0.22 states per eV and atom at the Fermi level.", "The resistivity times λ is 15.2 × 10⁻¹⁶ Ω m² at 10° from the normal to the bc plane, 20.2 at 10° from c and 23.4 along b, with a harmonic mean of 19.0."]}, "run_times": {"this_property": ["r²SCAN single point with band energies, 8 runs (11 atoms, 240 k-points): from 8 s (bands at 128 k-points) to 22 s (bands at 1,239 k-points) on 16 vCPUs (AMD EPYC), summing to 1.7 min.", "BoltzTraP2, band interpolation and Boltzmann transport, 4 runs (11 atoms, 5 bands): from 9 s (128 irreducible k-points) to 36 s (2,477 irreducible k-points) on 4 vCPUs (AMD EPYC), summing to 72 s.", "Together these used 33 vCPU-minutes."]}}